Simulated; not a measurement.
{"formula": "LaSn2Bi2", "space_group": "Cmcm", "property": "orbital make-up of the electronic states", "method": {"name": "r²SCAN+rVV10, with Löwdin's projections of the states", "program": "our DFT code", "known_error": "In our tests on 61 crystals, our DFT code and VASP agreed within 0.05 eV on a centre and 1 point on a share nine times in ten, but another choice of orbitals often changes a share by 10 to 60% of itself, and typically moves a centre by 0.1 eV, or by 0.3 for an early metal's d and 0.7 for a metal's p."}, "notes": ["Our DFT code projects the states on free atoms' orbitals, made orthogonal by Löwdin's method, and our own script averages over energy, so counts and shares are approximate.", "A shell's centre is the mean energy of the middle 80% of its filled states, over all its element's atoms, and its marks are the means around their 10% and 90% points. Its count includes its share of the bonds, so a formally empty shell has one too.", "Energies are from the Fermi level, and states are counted down to −12 eV, or −17 for La 5d, Sn 5s, Sn 5p, Bi 6s and Bi 6p. A shell may have gaps between its marks, so its centre is a mean and needn't be a level. Weight in a distant band can pull a mark far out, and the centre too.", "Densities of states are of both spins, and are converged to about 5%, except beside narrow peaks and in dips. Those at the Fermi level are averaged over about 0.1 eV, so beside a steep edge they take in its tail.", "The rest of the states lies in shells that aren't named, such as most elements' outer s, or in no orbital, as between the atoms. Most metals' empty p shells aren't projected on, so their neighbours' counts and shares take in part of that weight.", "The d shell of La is wide enough to take in part of the neighbours' states, so its weight in the filled states and at the Fermi level can be too high.", "The f shell of La is empty in the free atom, so its count is mixed in from other states, and its weight in the filled states and at the Fermi level depends much on the projection.", "These states are calculated without spin–orbit coupling, which would split Bi 6p and Sn 5p."], "values": {"filled_shells": {"La 5d": {"electrons_per_atom": 2.2, "centre_eV": null, "lower_mark_eV": null, "upper_mark_eV": -0.5}, "La 4f": {"electrons_per_atom": 0.2, "centre_eV": -1.24, "lower_mark_eV": -4.5, "upper_mark_eV": -0.1}, "Sn 5s": {"electrons_per_atom": 1.7, "centre_eV": -6.57, "lower_mark_eV": -9.7, "upper_mark_eV": -1.7}, "Sn 5p": {"electrons_per_atom": 2.3, "centre_eV": -3.08, "lower_mark_eV": null, "upper_mark_eV": -0.6}, "Bi 6s": {"electrons_per_atom": 1.7, "centre_eV": -10.88, "lower_mark_eV": -12.0, "upper_mark_eV": -6.9}, "Bi 6p": {"electrons_per_atom": 3.2, "centre_eV": -2.55, "lower_mark_eV": -5.4, "upper_mark_eV": -0.7}}, "states_at_the_fermi_level_per_eV_per_atom": 0.56, "mean_states_per_eV_per_atom_in_ranges_from_the_fermi_level": {"−1.5 to 0 eV": 0.56, "−0.3 to 0 eV": 0.51, "0 to 0.3 eV": 0.6, "0 to 1.5 eV": 0.59}, "shares_at_the_fermi_level_percent": {"Sn 5p": 34, "Bi 6p": 32, "La 5d": 16, "Sn 5s": 6, "La 4f": 6, "Bi 6s": 2, "the rest": 3}, "states_at_the_fermi_level_per_eV_per_atom_of_its_element": {"La 5d": 0.46, "La 4f": 0.16, "Sn 5s": 0.088, "Sn 5p": 0.48, "Bi 6s": 0.03, "Bi 6p": 0.45}}, "structure": {"cell": {"a": 4.444, "b": 27.049, "c": 4.911}, "sites": [["La", "4c", 0, 0.1502, 0.25], ["Sn", "4c", 0, 0.5408, 0.25], ["Sn", "4c", 0, 0.9486, 0.25], ["Bi", "4c", 0, 0.3605, 0.25], ["Bi", "4c", 0, 0.7513, 0.25]], "relaxed_in": "r²SCAN+rVV10", "starting_structure": "a calculated one from the Alexandria database"}, "ground_state": {"method": "r²SCAN+rVV10", "program": "our DFT code", "energy_above_hull_meV_per_atom": 90, "magnetic_order": "none"}, "notes_on_the_results": {"notes": ["Part of La 5d lies far down, among the s bands, which pull its lower mark down to −8.9 eV, and can pull its centre too, which comes out at −2.55 eV, so neither is given as a value.", "Part of Sn 5p lies far down, among the s bands, which pull its lower mark down to −8.3 eV, so that isn't given as a value.", "Within 1.5 eV of the Fermi level the density of states, per eV and atom and averaged over about 0.1 eV, is highest (0.90) at the upper end of that range. Within 1.5 eV of the Fermi level it is lowest (0.45) at +0.65 eV."]}, "run_times": {"this_property": ["Our DFT code, r²SCAN+rVV10 single point with density of states (10 atoms, 448 k-points, 3,150-point k-mesh for the density of states): 85 s on 16 vCPUs (AMD EPYC)."]}}